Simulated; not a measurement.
{"material": "amorphous SiO₂/largely crystalline HfO₂ with an oxide layer of 50% Li and 50% Ti", "family": "dipole layers between amorphous silica and largely crystalline hafnia", "design": {"dopant": "Li", "codopant": "Ti", "share": 50}, "added_cations_1e14_per_cm2": {"Li": 3.63, "Ti": 3.63}, "method": "Learned potentials made this structure. NEP89 quenched the two films, and PET-MAD relaxed them, and then, with every mass set to 25 u, melted the middle of the stack at 5000 K, held it at 3200 K for 4.5 ps, cooled it to 1400 K in 9 ps and then to 100 K, and relaxed it. r²SCAN in our DFT code at 500 eV (PAW, Γ point, dipole correction) then relaxed it for up to 12 steps, towards 0.12 eV/Å. Atoms tagged 0 stayed where the potentials put them, and those tagged 2 moved as one body. The undoped stacks' and crystalline oxides' values were calculated beforehand in our DFT code, with the same PAW files. A threshold shift is the vacuum step of a blank, which is the same stack with a layer of HfO₂, less this stack's.", "check_against_measurements": {"summary": "This method missed its check against measured shifts twice. At first, against the stack with no layer, only three of La, Al, Y, Mg and Sc had the right sign, where four were asked. The blank was brought in after that, and Ti, Ta, Sr and three lanthanides were tried, the last with Y standing in for them in the melt. Differences between layers were then 0.32 V off (root mean square), where 0.25 was allowed and predicting no change gives 0.44. Against the blank, ten of the 11 shifts were too negative, and two of the three measured as positive weren't reproduced. The most negative shift was about twice the largest reported for it, and for the four new elements with negative measured shifts, differences were no better than predicting none. So the check supports a large change's direction, and not its size. Most measured doses are unknown, and two values are inferred from abstracts. The other elements, and the gap, thickness and energy, are unchecked.", "properties": {"threshold shift": {"bar": "missed, with differences between layers 0.32 V off, where 0.25 was allowed and predicting no change gives 0.44, and two of three measured positive shifts not reproduced", "least_change_taken_as_resolved": "0.75 V"}}}, "limits": "There is no silicon channel, gate metal or fixed charge, and the layer was put at the interface by hand. The potentials have no explicit long-range electrostatics. PET-MAD's energies favour large dipoles more than r²SCAN's do, so it probably exaggerates differences between layers. The slab's free faces can set its gap. The melt's height is fixed by an assumed volume for each oxide, which the added thickness mostly repeats.", "zero_of_the_shifts": "The blank only adds HfO₂ to HfO₂, which should shift nothing, yet its vacuum step lies 0.26 ± 0.05 V from that of the stack with no layer, for an unknown cause. So the zero of these shifts is unsure by about that much, and those from the blank were mostly more negative than the measured ones.", "cells": 128, "threshold_shift_V": {"mean": -0.652, "standard_error": 0.075}, "added_thickness_angstrom": {"mean": 1.685, "standard_error": 0.024}, "slab_gap_r2SCAN_plus_HSE06_opening_eV": {"mean": 4.267, "standard_error": 0.049}, "energy_per_cation_from_crystalline_oxide_eV": {"mean": -0.321, "standard_error": 0.027}, "single_cells_shifts_V": [-0.13, -0.72, -0.82, -0.54, -0.95, -0.1, -0.79, -0.47, -0.62, -0.51, -1.63, -3.27, -1.0, -0.38, 0.31, -0.72, -2.3, -1.32, -0.67, 0.35, -1.97, -0.95, -1.26, -0.63, -1.01, 0.61, -1.24, -0.79, -0.94, -0.68, -0.96, -0.16, -2.09, -0.39, 0.53, -1.72, -0.26, -1.34, 0.5, 0.28, -0.62, -0.28, -0.96, -0.92, -1.16, 0.24, -0.91, 1.31, -0.11, -1.0, 0.4, -1.62, -0.82, 0.03, -1.19, -0.38, -0.18, -0.89, -0.49, -1.2, -1.51, 0.94, 1.67, -1.04, -1.29, -0.37, -0.09, -2.32, -1.3, -2.46, -0.74, 0.1, 1.43, -0.22, -0.89, -2.76, -0.96, -0.55, -1.87, -0.77, -1.49, -0.05, -0.23, -1.86, -1.05, -0.5, -0.08, -1.36, -0.94, -0.88, 0.02, -0.55, -0.29, 0.45, -0.01, -0.93, -1.31, -0.29, 0.42, -1.48, -1.37, 0.37, -0.58, -0.14, -0.3, 1.1, -0.45, -0.79, -2.3, 0.34, 0.46, -0.4, -0.02, -0.75, -1.48, -0.72, -1.25, 0.73, 0.21, -1.37, -1.82, -0.32, -0.55, -0.14, -0.65, -1.09, -1.92, 0.66], "report": "Means over 128 cells, each ± its standard error. Learned potentials melted, quenched and relaxed them, and r²SCAN relaxed their middles further.\nThreshold shift from the blank: −0.65 ± 0.07 V. Single cells scatter by 0.85 V, with quartiles of −1.17, −0.67 and −0.13 V.\nThat is a dipole of −0.24 ± 0.03 D for each added cation, counted positive where the hafnia's side is positive.\nFrom the stack with no layer, the shift would be −0.39 ± 0.08 V. The check against measurements didn't settle which zero is better.\nFormal ionic charges on the same atoms, with no electronic screening, would give −1.52 ± 0.30 V from the blank.\nIn 4 of the cells, HSE06 at fixed atoms moves the shift by −0.01 ± 0.01 V. That isn't included.\nNo measured shift was compared for Li.\nMeasured with Ti alone, in other stacks: about +0.25 V for 1 nm of its oxide (Maeng et al., Applied Physics Letters 96, 082905, 2010).\nLi: effective coordination number 3.2, with Li–O bonds of 1.97 Å. Of its oxygens, 52% also bind Si and 55% Hf. Its depths have a standard deviation of 2.5 Å.\nTi: effective coordination number 4.3, with Ti–O bonds of 1.86 Å. Of its oxygens, 37% also bind Si and 58% Hf. Its depths have a standard deviation of 1.6 Å.\nAgainst the stack with no layer, Si–O–Si bridges change by −1.7 ± 0.2 a cell, and oxygens on just one Si by +3.6 ± 0.3. Against the blank, whose HfO₂ itself opens about two bridges, they change by +0.4 ± 0.2 and −0.5 ± 0.4.\nThickness added to the stack with no layer: +1.68 ± 0.02 Å. The melt was held 1.64 Å taller, by an assumed 22.6 Å³ for each added cation with its oxygen, so this thickness mostly repeats an input.\nGap of the whole slab: 4.27 ± 0.05 eV, against 5.09 in the blank. It is r²SCAN's mean of 2.99 eV, plus the 1.28 eV that HSE06 adds in 4 of the cells.\nIn r²SCAN the highest filled state lies 94% on O, with 41% in the two unmelted outer layers. In r²SCAN the lowest empty state lies 75% on Ti, 21% on O, with 2% in the two unmelted outer layers. A state's shares are as our DFT code divides it among the atoms, and another division would give other shares.\nEnergy to take in a cation from Li₂O (space group 225, relaxed in r²SCAN in VASP) and TiO₂ (space group 136, relaxed in r²SCAN in VASP): −0.32 ± 0.03 eV. It includes what the fast quench leaves in the glass.\nr²SCAN's root mean square force on the melted atoms was 0.20 eV/Å before it relaxed them. The largest force left in a cell has a median of 0.10 eV/Å, and is at most 1.21.", "run_times": ["melt and quench of 2 cells with the learned potential PET-MAD, 64 runs (162 atoms): 2,114 to 5,623 s each on 4 vCPUs (AMD EPYC, Intel Xeon).", "r²SCAN relaxation in our DFT code, 128 runs (162 atoms): 72 to 1,006 s each on 16 vCPUs (AMD EPYC, Intel Xeon).", "HSE06 single point in our DFT code, 4 runs (162 atoms): 407 to 1,090 s each on 16 vCPUs (AMD EPYC, Intel Xeon)."]}